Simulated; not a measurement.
{"formula": "Mo3Ni2Pt4", "space_group": "C2/m", "property": "Bader charges", "method": {"name": "r²SCAN, with Bader's analysis of the density", "program": "our DFT code", "known_error": "In our tests on over 100 crystals, our DFT code's and VASP's mean charges of an element differed by 0.01 e in the median, and by about 0.3 e at most, in perchlorates, where our DFT code's match a calculation with all the electrons."}, "notes": ["Sites are numbered by element in the order of the structure's list, and are given only where an element's atoms differ by 0.05 e or more.", "A Bader charge is not an oxidation state: in a salt it's usually smaller, and in an alloy it also counts how the atoms share the space.", "Our own script averages the atoms' charges, and gives any maximum of the density on a bond between two like atoms of a non-metal or metalloid to those atoms.", "Electrons between the atoms, as in an electride, count as an atom's unless the density has a maximum there.", "The values leave out spin–orbit coupling."], "structure": {"cell": {"a": 8.67, "b": 3.792, "c": 8.182, "beta": 107.54}, "sites": [["Mo", "2a", 0, 0, 0], ["Mo", "4i", 0.3235, 0, 0.4393], ["Ni", "4i", 0.3408, 0, 0.7793], ["Pt", "4i", 0.0047, 0, 0.3298], ["Pt", "4i", 0.3302, 0, 0.1099]], "relaxed_in": "r²SCAN", "starting_structure": "a calculated one from the Alexandria database"}, "values": {"mean_charges_e": {"Mo": 0.93, "Ni": 0.03, "Pt": -0.72}, "charges_of_unlike_sites_e": {"Mo1": 1.15, "Mo2": 0.82, "Pt1": -0.79, "Pt2": -0.64}, "mean_basin_volumes_Å3": {"Mo": 12.9, "Ni": 10.9, "Pt": 16.9}}, "ground_state": {"method": "r²SCAN", "program": "our DFT code", "energy_above_hull_meV_per_atom": 80, "magnetic_order": "none"}, "run_times": {"this_property": ["Our DFT code, r²SCAN single point with Bader charges (9 atoms, 675 k-points): 23 s on 16 vCPUs (Intel Xeon)."]}}